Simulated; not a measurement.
{"title": "A matched pair for the selective deposition of Mo: MoO₂Cl₂, with Si(nPr)(OMe)₃ as the inhibitor, on Mo(110) and on AlN", "precursor": "MoO₂Cl₂ [dichlorodioxomolybdenum]", "inhibitor": "Si(nPr)(OMe)₃ [trimethoxy(propyl)silane]", "co-reactant": "H₂ [hydrogen]", "series": ["Selective deposition: MoO₂Cl₂ [dichlorodioxomolybdenum], after each inhibitor, on two surfaces. The first is bare Mo(110), and the second is AlN(0001), with NH₂ on three in four of the top Al atoms and NH₃ on the rest", "Selective deposition: MoO₂Cl₂ [dichlorodioxomolybdenum], after Si(nPr)(OMe)₃ [trimethoxy(propyl)silane], on two surfaces. The first is bare Mo(110), and the second is each member in turn"], "method": "Plane-wave PAW DFT, on periodic slabs. Learned potentials quenched any glass and proposed the poses and paths, and r²SCAN+rVV10 refined the lowest, so it gives the structures, bond lengths and charges. The other functionals' energies are single points on those structures, with hybrids only where the slab has a gap. A lower pose or path may exist, and only a few sorts of first reaction were searched. On a layer those were up to three sorts at what is left of the surface, and one attack on the inhibitor.", "known_errors": "Such calculations failed our test of whether they predict a measured selectivity. A kinetic rule, which we fixed beforehand, turned their energies into a call of growth on one surface, on the other, or with no selectivity. It was right for 22 of 50 published cases (44%), where always saying “no selectivity” is right for 25. Of the 25 selective cases it got 6 and had 3 backwards, and it called 9 of the other 25 selective. Where all the functionals agreed it was right for 19 of 38. On 24 further cases it got 11, as does that same guess. This tests the slabs, the energies and that rule together, and says nothing of any one energy's accuracy. The simpler comparisons of rates that are given here weren't tested themselves, and neither they nor the methods' agreement should be read as a forecast of whether or where a film grows. Each surface is one small, ideal patch, which is taken to stay as it is. A rate is that of the most reactive site that was found, however scarce, so a face with few such sites can seem as reactive as one with many. Steps, grain boundaries, dirt, later reactions, the precursor's decomposition in the gas and the growth of nuclei are left out, so a ratio of first steps' rates isn't a film's selectivity. This method's transition states missed our check against measurements: r²SCAN+rVV10 put 18 of 19, mostly of small molecules on silicon and metals, lower against the gas than experiments do, and was off by 0.38 eV on average (76% of their mean size, or 3.7 decades in a rate at 250 °C), and rev-vdW-DF2 by 0.30 eV (59%). A second check judged r²SCAN+rVV10's mean errors by pass marks that we fixed beforehand. Its measurements are mostly of small molecules, and its desorptions mostly of weakly bound ones, near 200 K. The 55 free-energy barriers to desorption from metals were 22% off, mostly too high, which passes, but is no better than guessing one value for all (rev-vdW-DF2 was 30% off, mostly too low, and misses). Without Au and Ag r²SCAN+rVV10's error is 32%, which would miss. The 31 on bare oxides and graphite were 18% off, which passes (rev-vdW-DF2 was 29% off, and misses). The 20 prefactors of desorption were 1.5 decades off, mostly too high, which only just passes, but is no better than guessing one value for all. The 16 free-energy barriers to a first reaction on metals were 26% off, mostly too low, which misses (rev-vdW-DF2 was 26% off, mostly too low, and misses). The 14 free-energy barriers to a layer's decomposition on metals were 51% off, mostly too high, which misses, and is no better than guessing one value for all (rev-vdW-DF2 was 50% off, and misses). The worst was four times too high, in a perfect layer that left its fragments no free site, and 3 more layers gave no value. The 10 chances that a precursor reacts at a collision were 4.2 decades off, too high in 8, which misses, and is no better than guessing one value for all (rev-vdW-DF2 was 4.0 decades off, too high in 8, and misses). About half of those references are our estimates from the dose that saturates a face, whereas the calculation is for its best site. The 12 chances that H₂ or CH₄ reacts at a collision with a metal were 1.6 decades off, too high in 12, which passes (rev-vdW-DF2 was 1.0 decades off, too high in 10, and passes). The 43 full layers' densities were 27% off, which misses. On metals the outcome was right for 42 of 43 molecules that react on heating, and 18 of 27 that leave whole, which misses. Another 5 of its slowest cases hadn't ended. No rate was checked for a precursor of Mo, Ru or Hf, on a native oxide, or for any precursor on a layer.", "definitions": "Energies are electronic ones, in eV, with no zero-point term. A binding energy, a top and a reaction energy count from the surface and the molecule apart, and are negative where they lie lower. A reaction's top is its highest saddle, or what stands in for one, and its products may lie higher still. Its barrier is that top above the whole molecule's bound state, as it's given. No barrier was searched between that state and the gas or a path's start, so the desorption barrier is taken as the binding's size. A reaction's values are those of the site where its path was followed, and its product may lie lower at another. A table of the fastest reaction's rates takes each method's own fastest at each temperature. Where an earlier saddle is given, though, it does lie between the gas and the bound state, and the top is the highest after it. But on a layer each reaction's way in from the gas was followed too, and gives the top where it's the harder step. A layer's loss counts from the intact layer, with any co-reactant apart. It's that of one of the better-held molecules, so a weaker one may go sooner, and the last ones later. A method that has no value for it is given r²SCAN+rVV10's in the fates. Those and the uptakes are a freshly dosed layer's, before any co-reactant. A star marks what is bound to the surface, and ·H a molecule or ligand that has taken up a hydrogen.", "rates": {"about": "Rates are by transition-state theory, from each named method's energies on r²SCAN+rVV10's structures, with a value for each temperature. The spread is the range of the methods' logarithms. rev-vdW-DF2 and optB88-vdW are close kin, so their agreement shows little. Gases are ideal, with their translation, rigid rotation, symmetry number and spin. Calculated vibrations are r²SCAN+rVV10's harmonic ones, of the whole molecule and of the surface's light atoms that it engages. A small imaginary one counts as real, and any under 50 cm⁻¹ is raised to that. Vibrations from the clean face are r²SCAN+rVV10's harmonic ones for the same sort of state without the inhibitor, so they leave out any entropy that crowding takes. Estimated vibrations come from a rule of ours, which turns a gas's rigid motions into soft vibrations and is fitted to calculated ones, so their prefactors are only typical ones. On 919 calculated states, most of them outside that fit, it misses the free energy's thermal part by 12% on average (about 13-fold in a rate at 280 °C), and by far more with bulky ligands, so it's shifted to match a like calculated state where there is one. Every site is taken to cover 0.2 nm², to match the calculated one, to ignore its neighbours and to trap each molecule that strikes it while it's empty. Desorption follows from that by detailed balance. Where an earlier saddle lies between the gas and the bound molecule, desorption has to cross that too. “At once” marks a constant over kT/h, about 10¹³ s⁻¹, where this theory fails and no spread is given. A reaction's rate is how fast an unreacted site is converted for good, if that were its only reaction. A product can fall back until its by-product leaves, or until a further step uses it up, which is assumed to take a second. Only the time that a site spends unreacted is counted, so a rate can exceed that step's. A reaction with no barrier, whose product lies below the bound molecule, is taken straight from the gas, with no wait as that molecule, so its rate is an upper limit. A layer's group that leaves as a molecule counts as lost only once it's in the gas. An H atom that splits off an arriving molecule on a metal is assumed not to return. The rate includes the wait for a molecule, so it can't exceed the collisions, and methods that all reach that limit may still differ on the barrier. Tunnelling, other conformers and a weakly bound molecule's free gliding are left out, so the spread isn't the whole error. These are single steps on an ideal face, and not rates of growth.", "celsius": [250, 400, 550], "pressures_Pa": {"precursor": 10, "inhibitor": 100, "co-reactant": 100}}, "surfaces": {"Mo(110)": {"is": "bare Mo(110)", "work_function_eV": {"r²SCAN+rVV10": 4.74}}, "AlN": {"is": "AlN(0001), with NH₂ on three in four of the top Al atoms and NH₃ on the rest", "note": "The slab is undoped, so the field of the crystal's spontaneous polarisation isn't screened by carriers. Its lowest empty level lies at its back, which narrows its gap and can take an adsorbate's electron.", "slab's_band_edges_from_the_vacuum_eV": {"r²SCAN+rVV10": {"highest_filled": -5.23, "lowest_empty": -2.35}, "HSE06-D3(BJ)": {"highest_filled": -5.87, "lowest_empty": -2.41}}}}, "precursor_on_the_clean_surfaces": {"Mo(110)": {"cell": "1.12 nm², 64 atoms before the gas, 3×3 k-points and 540 eV", "doubts": ["Some of these results are doubtful; see the notes after them."], "whole_molecule": {"held_by": "4 bonds between its Mo and the face's Mo, 4 bonds between its O and the face's Mo and 5 bonds between its Cl and the face's Mo", "shortest_distances_Å": {"its Mo to the face's Mo": 2.39, "its O to the face's Mo": 1.91, "its Cl to the face's Mo": 2.51}, "its_most_stretched_bond": "Mo–Cl, by 27%", "bader_charge_of_the_bound_molecule_e": -2.42, "binding_energy_eV": {"r²SCAN+rVV10": -5.06, "rev-vdW-DF2": -4.54, "optB88-vdW": -4.52, "spread": "0.54 eV (11%)"}, "vibrations": "calculated", "desorption": {"log10_prefactor_per_second_at_400_C": 17.6, "log10_rate_constant_per_second": {"r²SCAN+rVV10": [-30.1, -19.5, -12.7], "rev-vdW-DF2": [-25.1, -15.5, -9.5], "optB88-vdW": [-24.9, -15.4, -9.4], "spread": [5.2, 4.1, 3.3]}}}, "fastest_reaction_by_r²SCAN+rVV10_at_400_C": {"equation": "MoO₂Cl₂ → MoO₂Cl* + Cl*", "doubts": ["Some of these results are doubtful; see the notes after them."], "sort": "scission of its Mo–Cl bond", "bader_charge_of_the_gas's_atoms_at_its_end_e": -2.71, "reaction_energy_eV": {"r²SCAN+rVV10": -5.98, "rev-vdW-DF2": -5.35, "optB88-vdW": -5.3, "spread": "0.68 eV (11%)"}, "vibrations": "calculated", "notes_on_the_results": {"doubts": ["No barrier was found on the path to its product, so its rate is an upper limit.", "Its reaction energy is that of a lower form of the product, to which no way was calculated."]}}, "other_reactions": [{"equation": "MoO₂Cl₂ → MoOCl* + O* + Cl*, in which further bonds part too", "doubts": ["Some of these results are doubtful; see the notes after them."], "r²SCAN+rVV10": {"reaction_energy_eV": -6.15}, "notes_on_the_results": {"doubts": ["Another proposed path, which might be lower, came to nothing in DFT.", "One of its bonds parts where no saddle was located, so its saddle is that of another stage.", "Bonds other than its own changed too, and the energies include that."]}}], "notes_on_the_results": {"doubts": ["The bound molecule has a bond far longer than in the gas (Mo–Cl, by 27%), so it's only loosely called whole.", "The single point of the bound molecule has a force of 0.18 eV/Å, where the run that made its structure had 0.02. That run had no spin, and the single point has moments."]}}, "AlN": {"cell": "1.00 nm², 144 atoms before the gas, 1×1 k-points and 540 eV", "doubts": ["Some of these results are doubtful; see the notes after them."], "whole_molecule": {"held_by": "1 bond between its Mo and the face's N, 3 hydrogen bonds between its O and the face's H and 3 hydrogen bonds between its Cl and the face's H", "shortest_distances_Å": {"its Mo to the face's N": 1.78, "its O to the face's H": 1.53, "its Cl to the face's H": 2.18}, "its_most_stretched_bond": "Mo–Cl, by 15%", "bader_charge_of_the_bound_molecule_e": -0.87, "binding_energy_eV": {"r²SCAN+rVV10": -0.87, "rev-vdW-DF2": -0.64, "optB88-vdW": -0.75, "HSE06-D3(BJ)": -1.11, "ωB97M-V": -0.66, "spread": "0.47 eV (54%)"}, "vibrations": "calculated and estimated", "desorption": {"log10_prefactor_per_second_at_400_C": 13.4, "log10_rate_constant_per_second": {"r²SCAN+rVV10": [9.6, 10.4, 11.0], "rev-vdW-DF2": [9.9, 10.7, 11.2], "optB88-vdW": [9.8, 10.6, 11.1], "HSE06-D3(BJ)": [8.7, 9.8, 10.5], "ωB97M-V": [8.6, 9.7, 10.3], "spread": [1.3, 1.0, 0.9]}}}, "fastest_reaction_by_r²SCAN+rVV10_at_400_C": {"equation": "N–H* + MoO₂Cl₂ → N–MoO₂Cl* + HCl", "doubts": ["Some of these results are doubtful; see the notes after them."], "sort": "exchange of its Cl with the face's N–H", "lengths_at_its_top_Å": {"N–H, parting": 1.03, "Mo–Cl, parting": 2.46, "Mo–N, forming": 2.08}, "reaction_energy_with_the_by_product_in_the_gas_eV": {"r²SCAN+rVV10": -0.24, "rev-vdW-DF2": -0.18, "optB88-vdW": -0.26, "HSE06-D3(BJ)": -0.52, "ωB97M-V": -0.23, "spread": "0.34 eV (142%)"}, "the_same_with_the_product_settled_to_a_lower_form_which_the_rates_do_not_use_eV": {"r²SCAN+rVV10": -0.38, "rev-vdW-DF2": -0.3, "optB88-vdW": -0.39, "HSE06-D3(BJ)": -0.65, "ωB97M-V": -0.42, "spread": "0.35 eV (92%)"}, "desorption_barrier_of_the_by_product_eV": {"r²SCAN+rVV10": 0.94, "rev-vdW-DF2": 0.84, "optB88-vdW": 0.87, "HSE06-D3(BJ)": 1.0, "ωB97M-V": 0.77, "spread": "0.23 eV (24%)"}, "vibrations": "calculated", "log10_prefactor_per_second_at_400_C": 13.4, "notes_on_the_results": {"doubts": ["Its saddle is very loose, or another motion's.", "At its path's end the HCl has given its proton to another atom, so its desorption energy includes its forming again.", "A path with a saddle 0.17 eV lower was passed over, for its poorer product or its other stages."]}}, "other_reactions": [{"equation": "N–H* + MoO₂Cl₂ → N–MoOCl₂(OH)*", "doubts": ["Some of these results are doubtful; see the notes after them."], "r²SCAN+rVV10": {"earlier_saddle_on_the_way_to_the_bound_molecule_eV": -0.45, "reaction_energy_eV": -1.07}, "notes_on_the_results": {"doubts": ["At 400 °C its product mostly falls back.", "The bound molecule, or a like form of it, lies on its path, past a saddle at -0.45 eV in r²SCAN+rVV10. That saddle counts in the rate from the gas and in desorption, though another way in might be lower. The top that is given is the highest after it, and its vibrations are estimated.", "Its reaction energy is that of a lower form of the product, to which no way was calculated."]}}], "notes_on_the_results": {"doubts": ["2 of the face's protons moved to, or well towards, another atom under the bound molecule. The binding includes that, and no barrier to it was searched for."]}}}, "inhibitor_on_the_clean_surfaces": {"Mo(110)": {"cell": "1.12 nm², 64 atoms before the gas, 3×3 k-points and 540 eV", "doubts": ["Some of these results are doubtful; see the notes after them."], "whole_molecule": {"held_by": "2 bonds between its Si and the face's Mo and 4 bonds between its O and the face's Mo", "shortest_distances_Å": {"its Si to the face's Mo": 2.6, "its O to the face's Mo": 2.15}, "its_most_stretched_bond": "Si–O, by 22%", "bader_charge_of_the_bound_molecule_e": -0.93, "binding_energy_eV": {"r²SCAN+rVV10": -2.03, "rev-vdW-DF2": -1.76, "optB88-vdW": -1.78, "spread": "0.27 eV (13%)"}, "vibrations": "calculated", "desorption": {"log10_prefactor_per_second_at_400_C": 21.2, "log10_rate_constant_per_second": {"r²SCAN+rVV10": [2.4, 6.6, 9.3], "rev-vdW-DF2": [5.0, 8.6, 10.9], "optB88-vdW": [4.8, 8.5, 10.8], "spread": [2.6, 2.0, 1.6]}}}, "fastest_reaction_by_r²SCAN+rVV10_at_400_C": {"equation": "Si(nPr)(OMe)₃ → SiC₅H₁₃O₂* + CH₂O* + H*, in which further bonds part too", "doubts": ["Some of these results are doubtful; see the notes after them."], "sort": "scission of one of its C–H bonds", "lengths_at_its_top_Å": {"C–H, parting": 1.49}, "bader_charge_of_the_gas's_atoms_at_its_end_e": -1.97, "reaction_energy_eV": {"r²SCAN+rVV10": -3.41, "rev-vdW-DF2": -3.03, "optB88-vdW": -2.95, "spread": "0.46 eV (13%)"}, "vibrations": "calculated and estimated", "log10_prefactor_per_second_at_400_C": 13.3, "notes_on_the_results": {"doubts": ["Bonds other than its own changed too, and the energies include that.", "Its reaction energy is that of a lower form of the product, to which no way was calculated."]}}, "other_reactions": [{"equation": "Si(nPr)(OMe)₃ → Si(nPr)(OMe)₂* + OMe*", "doubts": ["Some of these results are doubtful; see the notes after them."], "r²SCAN+rVV10": {"reaction_energy_eV": -3.01}, "notes_on_the_results": {"doubts": ["Another proposed path, which might be lower, came to nothing in DFT.", "Its reaction energy is that of a lower form of the product, to which no way was calculated."]}}], "notes_on_the_results": {"doubts": ["The bound molecule has a bond far longer than in the gas (Si–O, by 22%), so it's only loosely called whole."]}}, "AlN": {"cell": "1.00 nm², 144 atoms before the gas, 1×1 k-points and 540 eV", "whole_molecule": {"held_by": "no bond or hydrogen bond, going by distances", "shortest_distances_Å": {"its O to the face's H": 2.36}, "bader_charge_of_the_bound_molecule_e": -0.02, "binding_energy_eV": {"r²SCAN+rVV10": -0.82, "rev-vdW-DF2": -0.72, "optB88-vdW": -0.99, "HSE06-D3(BJ)": -0.8, "ωB97M-V": -0.91, "spread": "0.27 eV (33%)"}, "vibrations": "calculated", "desorption": {"log10_prefactor_per_second_at_400_C": 18.0, "log10_rate_constant_per_second": {"r²SCAN+rVV10": [11.3, 12.8, "at once"], "rev-vdW-DF2": [12.2, "at once", "at once"], "optB88-vdW": [9.6, 11.5, 12.7], "HSE06-D3(BJ)": [11.5, 12.9, "at once"], "ωB97M-V": [10.4, 12.1, 13.2], "spread": [2.6, null, null]}}}, "fastest_reaction_by_r²SCAN+rVV10_at_400_C": {"equation": "N–H* + Si(nPr)(OMe)₃ → N–Si(nPr)(OMe)₂* + MeOH", "doubts": ["Some of these results are doubtful; see the notes after them."], "sort": "exchange of its OMe with the face's N–H", "lengths_at_its_top_Å": {"N–H, parting": 1.02, "Si–O, parting": 1.68, "H–O, forming": 1.99, "Si–N, forming": 2.38}, "reaction_energy_with_the_by_product_in_the_gas_eV": {"r²SCAN+rVV10": 0.71, "rev-vdW-DF2": 0.78, "optB88-vdW": 0.63, "HSE06-D3(BJ)": 0.6, "ωB97M-V": 0.61, "spread": "0.18 eV (25%)"}, "the_same_with_the_product_settled_to_a_lower_form_which_the_rates_do_not_use_eV": {"r²SCAN+rVV10": 0.5, "rev-vdW-DF2": 0.55, "optB88-vdW": 0.39, "HSE06-D3(BJ)": 0.37, "ωB97M-V": 0.38, "spread": "0.18 eV (36%)"}, "desorption_barrier_of_the_by_product_eV": {"r²SCAN+rVV10": 0.47, "rev-vdW-DF2": 0.37, "optB88-vdW": 0.48, "HSE06-D3(BJ)": 0.37, "ωB97M-V": 0.45, "spread": "0.11 eV (23%)"}, "vibrations": "calculated", "log10_prefactor_per_second_at_400_C": 8.9, "notes_on_the_results": {"doubts": ["An approximate top stands in for its transition state, so its rate is rough.", "Its saddle is DFT's version of a proposed path's top, and wasn't joined to the reactants and the product, so a higher one may lie on the way."]}}}}, "inhibitor_layers": {"Mo(110)": {"form": "a layer of SiC₅H₁₃O₂ and CH₂O from Si(nPr)(OMe)₃, held by Si–Mo and O–Mo bonds (Si(nPr)(OMe)₃ → SiC₅H₁₃O₂* + CH₂O* + ½ H₂)", "doubts": ["Some of these results are doubtful; see the notes after them."], "molecules_in_the_cell": 3, "molecules_per_nm2": 2.0, "height_Å": 6.0, "bonds_to_the_face_of_its_largest_fragment": {"Si–Mo": {"for_each_molecule": 1.0, "mean_Å": 2.5}, "O–Mo": {"for_each_molecule": 1.7, "mean_Å": 2.25}}, "share_of_the_face_hidden_from_above": 0.97, "widest_opening_from_above_Å": 0.8, "widest_opening_with_one_missing_Å": 4.0, "energy_of_adding_the_first_eV": {"r²SCAN+rVV10": -2.9, "rev-vdW-DF2": -2.66, "optB88-vdW": -2.62, "spread": "0.28 eV (10%)"}, "loss_by_heat": {"equation": "C₅H₁₃O₂Si* → C₃H₇* + C₂H₆O₂Si*", "doubts": ["Some of these results are doubtful; see the notes after them."], "reaction_energy_eV": {"r²SCAN+rVV10": 0.28, "rev-vdW-DF2": 0.32, "optB88-vdW": 0.47, "spread": "0.19 eV (68%)"}, "vibrations": "calculated and estimated", "log10_rate_of_crossing_its_top_per_molecule_per_second": {"r²SCAN+rVV10": [5.1, 6.9, 8.1], "rev-vdW-DF2": [5.3, 7.1, 8.2], "optB88-vdW": [4.3, 6.2, 7.5], "spread": [1.0, 0.9, 0.7]}, "notes_on_the_results": {"doubts": ["By r²SCAN+rVV10 at 400 °C its product mostly falls back, so its rate of crossing is an upper limit on its decomposing by this path.", "A stretch of its way has no located saddle, and a higher one may lie there.", "In C₅H₁₃O₂Si* → C₃H₇* + C₂H₆O₂Si* nothing was followed to the gas. Its products lie where the path ended, which may be far above their lowest places. So the molecule may decompose nearly as fast as it crosses that top.", "Its molecules also rest on the face by a fully bonded N, O or S. Scissions at that atom weren't searched, so the layer may go far sooner than this."]}}, "loss_by_H₂": {"equation": "C₅H₁₃O₂Si* + H₂ → C₅H₁₄O₂Si + H*", "doubts": ["An estimate of a top's vibrations is raised by 0.07 eV at 500 K, which is the median excess of the calculated ones in like losses.", "Some of these results are doubtful; see the notes after them."], "reaction_energy_with_the_by_product_in_the_gas_eV": {"r²SCAN+rVV10": 1.07, "rev-vdW-DF2": 1.0, "optB88-vdW": 1.25, "spread": "0.25 eV (23%)"}, "vibrations": "calculated and estimated", "log10_rate_per_molecule_per_second": {"r²SCAN+rVV10": [-6.3, -3.9, -2.4], "rev-vdW-DF2": [-6.1, -3.8, -2.3], "optB88-vdW": [-6.0, -3.7, -2.2], "spread": [0.3, 0.2, 0.2]}, "notes_on_the_results": {"doubts": ["Its top has no imaginary vibration among the atoms that were moved, so it's very flat, or needs more of the face to move.", "Its saddle is very loose, or another motion's.", "A path with a saddle 1.15 eV lower was passed over, for its poorer product or its other stages.", "The layer is crowded, in that its weakest molecule gains 1.0 eV less than a lone one in r²SCAN+rVV10. Any one molecule's loss can relieve that, so a fast loss may only thin the layer."]}}, "notes_on_the_results": {"doubts": ["A lone molecule's first product reacted further as DFT relaxed it, and the layer is of what it became. In a crowded layer that might not happen.", "The program warned of the cell with 4 molecules (density in vacuum)."]}}, "AlN": {"no_layer": "No layer was built, since by r²SCAN+rVV10 the whole molecule leaves within a second even at 100 °C, and no reaction that was found would leave a lasting product within an hour at 1 kPa and up to 400 °C."}}, "precursor_on_a_full_layer": {"Mo(110)": {"note": "These take the layer as given, though r²SCAN+rVV10 doesn't show it to stay at 250 or 400 or 550 °C.", "cell": "1.54 nm², with 163 atoms in the slab and its layer, 2×2 k-points and a cutoff of 540 eV", "doubts": ["Some of these results are doubtful; see the notes after them."], "not_searched": ["The products of scission of its Mo–O bond didn't keep their bonds as DFT relaxed them."], "whole_molecule": {"held_by": "the charge that it has traded with the surface, with no bond or hydrogen bond, going by distances", "shortest_distances_Å": {"its Mo to an inhibitor's H": 3.06}, "height_of_its_Mo_above_the_undisturbed_layer's_highest_heavy_atom_Å": 0.1, "bader_charge_of_the_bound_molecule_e": -0.6, "binding_energy_eV": {"r²SCAN+rVV10": -1.1, "rev-vdW-DF2": -0.94, "optB88-vdW": -1.18, "spread": "0.24 eV (22%)"}, "vibrations": "estimated", "desorption": {"log10_prefactor_per_second_at_400_C": 16.4, "log10_rate_constant_per_second": {"r²SCAN+rVV10": [7.2, 9.3, 10.5], "rev-vdW-DF2": [8.8, 10.5, 11.6], "optB88-vdW": [6.4, 8.7, 10.1], "spread": [2.4, 1.8, 1.5]}}}, "notes_on_the_results": {"doubts": ["The whole precursor binds more strongly once it has entered between the inhibitors, which is listed as a reaction.", "The bound precursor is partly or wholly an ion, with no bond to the face or the layer. Such ions repel, so this binding holds only for about one to a cell, and doesn't show that they would fill the sites. No hybrid checked that transfer of charge, which semilocal functionals tend to overstate."]}}}, "precursor_on_a_layer_with_one_molecule_missing": {"Mo(110)": {"note": "These take the layer as given, though r²SCAN+rVV10 doesn't show it to stay at 250 or 400 or 550 °C.", "cell": "1.54 nm², with 138 atoms in the slab and its layer, 2×2 k-points and a cutoff of 540 eV", "not_searched": ["No further reaction was searched, since in the learned potential the precursor reacts freely with the face itself."], "whole_molecule": {"held_by": "bonding of its Mo to the face's Mo, bonding of its O to the face's Mo and bonding of its Cl to the face's Mo", "shortest_distances_Å": {"its O to the face's Mo": 2.04, "its Mo to the face's Mo": 2.45}, "height_of_its_Mo_above_the_undisturbed_layer's_highest_heavy_atom_Å": -3.2, "bader_charge_of_the_bound_molecule_e": -2.03, "binding_energy_eV": {"r²SCAN+rVV10": -5.41, "rev-vdW-DF2": -4.88, "optB88-vdW": -4.97, "spread": "0.53 eV (10%)"}, "vibrations": "estimated", "desorption": {"log10_prefactor_per_second_at_400_C": 18.2, "log10_rate_constant_per_second": {"r²SCAN+rVV10": [-32.9, -21.5, -14.3], "rev-vdW-DF2": [-27.8, -17.5, -11.0], "optB88-vdW": [-28.6, -18.2, -11.6], "spread": [5.1, 4.0, 3.3]}}}, "fastest_reaction_by_r²SCAN+rVV10_at_400_C": {"equation": "MoO₂Cl₂ → MoO₂Cl* + Cl*", "doubts": ["Some of these results are doubtful; see the notes after them."], "sort": "scission of its Mo–Cl bond", "lengths_at_its_top_Å": {"Mo–Cl, parting": 3.04}, "reaction_energy_eV": {"r²SCAN+rVV10": -5.64, "rev-vdW-DF2": -5.07, "optB88-vdW": -5.12, "spread": "0.57 eV (10%)"}, "vibrations": "from the clean face and estimated", "log10_prefactor_per_second_at_400_C": 13.2, "notes_on_the_results": {"doubts": ["By r²SCAN+rVV10 at 400 °C its product mostly falls back, so its rate rests on the assumed further step, and would be higher if that is quicker, as when its parts move apart on the metal or one of them desorbs.", "Its saddle wasn't followed down to the reactants and the products."]}}}}, "comparison": {"about": "These are calculated steps on ideal slabs, and no forecast of whether or where a film grows, even where the methods agree. A rule that we built on such steps called 22 of 50 published cases of selective deposition rightly (44%), where always saying “no selectivity” gets 25. What follows comes from the same states as the rates above. The precursor's uptake is how often an empty site gains it for at least a second. Where the bound molecule stays that long, every collision is assumed to count, less any that a calculated saddle before that state turns back. Otherwise it's the collisions times the chance of its likeliest reaction that leaves its central atom there. It has a range where a product can fall back or carry that atom off, or where the whole molecule, if it ignored its neighbours, would fill most sites but leaves within a second, as the further step that uses that state up takes a second or no time. Where r²SCAN+rVV10 has a by-product leave within that second, its calculated exit is the further step, and gives no range. By our own criterion the inhibitor stays where a lone molecule takes the layer's form within 100 s at 100 Pa, and then can't return to the gas within a second. A form that loses an H to a metal, or an acidic one to a bare metallic nitride's N or a metal's adsorbed O (whose hop to the metal is assumed), stays instead unless it's over 0.2 eV uphill in free energy, with that H adsorbed or gone as H₂ at 0.1 Pa, and always where we lack the H's energy. The layer is then taken to be complete, unless heat removes one of its molecules, or takes one over the top of a scission on a metal (other than a β hydrogen's), within a second, which may only thin it, and the precursor then has no rate. Nor has it where a form that wouldn't last crosses such a top, or loses one of two fragments other than H, sooner than it returns to the gas. Otherwise, where no form stays the surface is taken to be clean, though a few molecules may still break there, and where only another form does, whose layer wasn't calculated, the precursor has no rate. A layer is full by our own cut-off on what a further molecule gains, and a missing molecule's site is as it was before the inhibitor came. Further bonds, cross-links and reactions of a molecule's leftover ligands are left out, and only a few sorts of loss were searched. A form that has given off a by-product is assumed not to return, though on a hydroxylated oxide it might, by taking a neighbouring OH's proton.", "the_inhibitor's_fate": {"Mo(110)": {"note": "These leave out a possible way of decomposing, which wasn't searched.", "r²SCAN+rVV10": ["thins or decomposes", "thins or decomposes", "thins or decomposes"], "rev-vdW-DF2": ["thins or decomposes", "thins or decomposes", "thins or decomposes"], "optB88-vdW": ["thins or decomposes", "thins or decomposes", "thins or decomposes"]}, "AlN": {"r²SCAN+rVV10": ["reacts too slowly to stay", "reacts too slowly to stay", "reacts too slowly to stay"], "rev-vdW-DF2": ["reacts too slowly to stay", "reacts too slowly to stay", "reacts too slowly to stay"], "optB88-vdW": ["reacts too slowly to stay", "reacts too slowly to stay", "reacts too slowly to stay"], "HSE06-D3(BJ)": ["reacts too slowly to stay", "reacts too slowly to stay", "reacts too slowly to stay"], "ωB97M-V": ["reacts too slowly to stay", "reacts too slowly to stay", "reacts too slowly to stay"]}}, "log10_of_the_precursor's_uptake_on_Mo(110)_over_that_on_AlN": {"without the inhibitor": {"r²SCAN+rVV10": ["2.1 to 5.4", "2.9 to 5.5", "3.4 to 5.5"], "rev-vdW-DF2": ["3.9 to 7.1", "4.4 to 6.8", "4.6 to 6.6"], "optB88-vdW": ["3.0 to 6.0", "3.7 to 5.9", "4.0 to 5.9"], "spread": [1.8, 1.5, 1.2]}}, "at_400_C": {"the inhibitor": "By r²SCAN+rVV10, on Mo(110) the inhibitor thins or decomposes, and on AlN it reacts too slowly to stay. On Mo(110) heat breaks up a better-held molecule of the layer in very roughly 10^-7 s (C₅H₁₃O₂Si* → C₃H₇* + C₂H₆O₂Si*, +0.3 eV), though its fragments may rejoin. What that leaves can differ from the calculated gap. On Mo(110) the layer is of what a lone molecule went on to become (Si(nPr)(OMe)₃ → SiC₅H₁₃O₂* + CH₂O* + ½ H₂) after scission of one of its C–H bonds, which might not happen in a crowd.", "without the inhibitor": "By r²SCAN+rVV10, on Mo(110) the precursor binds by 5.1 eV and stays, and is assumed to be taken up at every collision, which is an upper limit, as any barrier on its way in is left out. On Mo(110) its bound state already has a bond far longer than in the gas, and so is partly reacted. On AlN the precursor is taken up by reacting (N–H* + MoO₂Cl₂ → N–MoO₂Cl* + HCl), at about 10^-1 s⁻¹, or at about 10^1 s⁻¹ if the product of another path (N–H* + MoO₂Cl₂ → N–MoOCl₂(OH)*), which can fall back, is used up at once. On AlN part of that reaction's way has no calculated top, so the rate may be too high. On AlN that reaction may have an easier way than the one that is given, so the rate may be too low. Its calculated uptake is at least tenfold faster on Mo(110) by all 3 methods."}}, "run_times": {"about": "Measured hours of all the calculations that this pair draws on, most of which other records share. A card is a GPU.", "programs": ["dft", "dft", "PET-MAD-S 1.6.0", "simple-dftd3 1.7"], "r²SCAN+rVV10": {"core_hours": 2088.44, "card_hours": 0.57}, "rev-vdW-DF2": {"core_hours": 224.52}, "optB88-vdW": {"core_hours": 197.58}, "HSE06-D3(BJ)": {"core_hours": 10.08, "card_hours": 0.06}, "ωB97M-V": {"core_hours": 27.67, "card_hours": 0.12}, "searches, and other runs": {"core_hours": 426.57, "card_hours": 0.23}}}